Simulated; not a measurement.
{"formula": "BaAl4O7", "space_group": "Pnma", "property": "band gap", "method": {"name": "HSE06, without phonons or spin–orbit coupling, but for the values that name the coupling", "program": "dft"}, "notes": ["HSE06's band edges were sought on its k-mesh, at points where the ground state's bands lie at or near their edges, and where its own levels pointed to a narrower gap. So a place that symmetry doesn't fix is usually taken from those bands, and is only rough.", "Coordinates of k are in the reciprocal axes of the conventional cell."], "caution": "The crystal's structure or ground state is in some doubt; see the notes after the results.", "values": {"band_gap_eV": 6.03, "gap_type": "indirect", "valence_top_at": "near k = (0.11, 0, 0.43)", "conduction_bottom_at": "Γ", "least_direct_gap_eV": 6.14, "least_direct_gap_at": "Γ", "band_gap_with_spin_orbit_eV": 6.03}, "structure": {"cell": {"a": 10.263, "b": 12.891, "c": 4.898}, "sites": [["Ba", "4c", 0.1663, 0.25, 0.2266], ["Al", "8d", 0.0922, 0.6319, 0.2937], ["Al", "8d", 0.1569, 0.0016, 0.7997], ["O", "4c", 0.3384, 0.25, 0.7082], ["O", "8d", 0.0693, 0.1162, 0.8025], ["O", "8d", 0.1097, 0.6134, 0.6454], ["O", "8d", 0.1899, 0.5312, 0.1453]], "relaxed_in": "r²SCAN", "starting_structure": "a calculated one from the Materials Project"}, "ground_state": {"method": "r²SCAN", "program": "dft", "energy_above_hull_meV_per_atom": 40, "band_gap_eV": 5.06, "magnetic_order": "none"}, "notes_on_the_results": {"notes": ["Spin–orbit coupling doesn't change the gap in r²SCAN on this structure, and so is taken not to change HSE06's.", "The remaining notes are on the crystal's structure and ground state.", "The crystal's relaxation began in space group Pmc2_1 with 48 atoms in the primitive cell, and ended within 0.03 Å of the higher symmetry of space group Pnma.", "Another structure of this formula, one built by analogy with a form of SrAl₄O₇, in space group C2/c, lies 23 meV per atom below the crystal."], "on_the_method": {"known_error": "In our tests on 19 crystals other than halides to which it gave over 6 eV, HSE06 missed the measured gap, mostly an edge of absorption, by 0.65 eV on average, and was usually too narrow."}}, "run_times": {"this_property": ["HSE06 single point with band energies (48 atoms, 8 k-points, bands at 1 k-point): 2.8 min on 32 vCPUs (Intel Xeon).", "r²SCAN+SOC single point with band energies (48 atoms, 16 k-points, with a search for the band edges): 56 min on 16 vCPUs (AMD EPYC).", "Together these used 16 vCPU-hours.", "Of these, the runs added for a study of the band edges with spin–orbit coupling used 15 vCPU-hours."]}}